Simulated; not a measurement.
{"material": "HfAl₃ on 6H-SiC(000-1)", "family": "contacts to silicon carbide", "design": {"semiconductor": "6H-SiC", "face": "(000-1)", "contact": "HfAl3"}, "name": "HfAl₃ on 6H-SiC(000-1)", "semiconductor": "6H-SiC", "semiconductor_face": "(000-1)", "contact": "HfAl3", "contact_structure": "D0₂₃", "contact_space_group": "I4/mmm", "spin": "none, so any magnetic order is left out", "terminating_element": null, "segregated_element": null, "method": "Periodic cells of alternating semiconductor and contact, each with two interfaces and its own orientation of the contact, which takes the strain. The learned potential PET-MAD chose each cell's endings and arrangement. Our DFT code then relaxed all but the semiconductor's middle in r²SCAN (PAW, 480 eV). A barrier joins r²SCAN's Fermi level to the bulk's HSE06 band edges through the electrostatic potential in that middle, with spin–orbit coupling in the valence edge. It is the named face's, and the interface energy is the mean of that face's and the opposite one's. The interface energy is against the bulk semiconductor and the strained contact, whose strain energy is the learned potential's, at the chemical potentials given, which are in the middle of any range that is left free, and against the pure element for any added atoms. That with no reservoir has each cell at the potentials that favour it least, of those that the two crystals allow. A relaxation has settled once its forces are under 0.12 eV/Å and the next step promises under 0.03 eV, or once they are under 0.35 eV/Å and two steps have gained under 0.03 eV.", "check_against_measurements": {"summary": "This method failed its comparison with measurements on such contacts. Against 8 published barriers of cleanly laid or reacted contacts on bare 6H-SiC, it was 0.39 eV off (root mean square), and 0.18 eV too high on average. Seven more, on oxygen-covered 3C-SiC, were 0.71 eV too low. Over all 15, the difference between two contacts was 0.51 eV off, which is worse than the 0.41 eV of predicting none, and had the right sign in only 12 of 23 pairs that differ by 0.2 eV or more. Most compounds, and interface energies, are unchecked. The calculated gaps are 0.11 to 0.14 eV under the measured ones in Hara's thesis (Kyoto University). So these values are this method's, and aren't known to be a real contact's.", "properties": {}}, "notes": ["on this polar face the barrier is rough, as the potential's slope in the semiconductor's middle is followed in a straight line to the face", "every interface is clean and at 0 K; the search lets the outer 3 to 4 Å of each crystal mix, which for a reactive metal can take up most or all of the contact, as that may be only 11 Å thick", "the search is short and can miss the lowest arrangement, and the barriers have no image lowering or band bending", "the k-mesh is shifted to leave out the zone's centre, so states at a band's very edge aren't sampled; a negative barrier means that the Fermi level lies in the band, and its size is rough", "VASP supplied the band edges' small steps from the k-mesh to the true extrema, and the spin–orbit shift", "the search could add or remove outer atoms, so the element that meets the contact needn't be the one that usually ends this face"], "electron_barrier_eV": 2.19, "hole_barrier_eV": 0.72, "hse06_band_gap_eV": 2.91, "interface_energy_J_per_m2": 1.83, "interface_energy_with_no_reservoir_J_per_m2": 1.89, "values_are": "means over the cells", "cells_without_a_result": 0, "barrier_standard_error_eV": 0.19, "barrier_standard_error_is": "from the 0.27 eV by which such a contact's cells usually scatter", "chemical_potentials_against_the_elements_eV": {"Si": -0.36, "C": -0.36, "Hf": -0.88, "Al": -0.29}, "cells": [{"contact_face": "(001)", "contact_strains_percent": [-1.5, -5.2], "area_angstrom2": 73.8, "formula": "C81Al58Hf20Si81", "electron_barrier_eV": 2.16, "hole_barrier_eV": 0.74, "interface_energy_J_per_m2": 1.66, "rough_electron_barrier_at_the_opposite_face_eV": 0.64, "k_mesh": [6, 2, 1], "largest_force_eV_per_angstrom": 0.113, "relaxation_settled": true, "thickest_mixed_layer_angstrom": 0.0, "contact_atoms": 78, "contact_atoms_over_3.6_angstrom_from_the_semiconductors": 60, "structure_from_the_learned_potential": {"lattice_angstrom": [[4.615, 2.664, 0.0], [-9.23, 10.658, 0.0], [-4.454, 5.051, 40.245]], "species": ["Al", "Al", "Al", "Al", "Al", "Al", "Al", "Al", "Al", "Al", "Al", "Al", "Hf", "Al", "Al", "Hf", "Hf", "Hf", "Hf", "Si", "Si", "Si", "Si", "Si", "Si", "Si", "Si", "Si", "C", "C", "C", "C", "C", "C", "C", "C", "C", "Si", "Si", "Si", "Si", "Si", "Si", "Si", "Si", "Si", "C", "C", "C", "C", "C", "C", "C", "C", "C", "Si", "Si", "Si", "Si", "Si", "Si", "Si", "Si", "Si", "C", "C", "C", "C", "C", "C", "C", "C", "C", "Si", "Si", "Si", "Si", "Si", "Si", "Si", "Si", "Si", "C", "C", "C", "C", "C", "C", "C", "C", "C", "Si", "Si", "Si", "Si", "Si", "Si", "Si", "Si", "Si", "C", "C", "C", "C", "C", "C", "C", "C", "C", "Si", "Si", "Si", "Si", "Si", "Si", "Si", "Si", "Si", "C", "C", "C", "C", "C", "C", "C", "C", "C", "Si", "Si", "Si", "Si", "Si", "Si", "Si", "Si", "Si", "C", "C", "C", "C", "C", "C", "C", "C", "C", "Si", "Si", "Si", "Si", "Si", "Si", "Si", "Si", "Si", "C", "C", "C", "C", "C", "C", "C", "C", "C", "Si", "Si", "Si", "Si", "Si", "Si", "Si", "Si", "Si", "C", "C", "C", "C", "C", "C", "C", "C", "C", "Al", "Al", "Al", "Al", "Al", "Al", "Al", "Al", "Al", "Hf", "Hf", "Hf", "Hf", "Hf", "Al", "Al", "Al", "Al", "Al", "Al", "Al", "Al", "Al", "Al", "Al", "Al", "Al", "Al", "Al", "Al", "Al", "Al", "Al", "Al", "Hf", "Hf", "Hf", "Hf", "Hf", "Al", "Al", "Al", "Al", "Al", "Al", "Al", "Al", "Al", "Al", "Hf", "Hf", "Hf", "Hf", "Hf", "Al", "Al", "Al", "Al", "Al"], "cartesian_positions_angstrom": [[-2.021, 4.393, -14.923], [-3.357, 6.709, -14.922], [-1.075, 8.04, -14.912], [0.273, 5.703, -14.914], [-8.486, 10.216, -14.848], [-6.163, 11.521, -14.848], [-2.463, 10.476, -14.788], [1.687, 3.282, -14.79], [-4.744, 9.119, -14.783], [-0.629, 1.988, -14.783], [-3.0, 8.832, -12.577], [-0.006, 3.65, -12.58], [-1.55, 6.211, -12.575], [3.18, 3.436, -12.475], [-6.207, 9.037, -12.477], [-4.56, 11.422, -12.479], [1.458, 0.999, -12.479], [1.657, 6.01, -12.476], [-4.735, 6.426, -12.477], [0.011, 7.114, -10.443], [-3.077, 7.15, -10.388], [-1.502, 4.422, -10.388], [-0.026, 1.799, -10.362], [-7.689, 9.766, -10.353], [-4.611, 9.738, -10.36], [3.073, 1.784, -10.355], [-1.579, 9.815, -10.363], [1.554, 4.386, -10.361], [-1.531, 6.224, -9.839], [-4.622, 6.234, -9.831], [1.548, 6.206, -9.83], [1.526, 0.895, -9.79], [-4.617, 11.536, -9.79], [-3.078, 8.893, -9.717], [0.007, 3.55, -9.717], [-6.161, 8.899, -9.709], [3.086, 3.541, -9.709], [-1.534, 6.222, -7.905], [-4.619, 6.225, -7.901], [1.542, 6.212, -7.901], [1.533, 0.894, -7.866], [-4.614, 11.541, -7.866], [-3.076, 8.885, -7.838], [0.001, 3.553, -7.838], [3.079, 3.551, -7.831], [-6.155, 8.886, -7.831], [-3.074, 5.332, -7.3], [-1.529, 7.99, -7.272], [0.001, 5.34, -7.272], [-9.222, 10.652, -7.251], [-6.156, 10.669, -7.251], [-1.546, 2.67, -7.248], [-4.615, 7.986, -7.248], [-3.083, 10.661, -7.239], [1.538, 2.66, -7.239], [-6.152, 10.663, -5.344], [-4.613, 7.988, -5.345], [-3.078, 10.658, -5.339], [-3.074, 5.33, -5.369], [-1.532, 7.991, -5.357], [-1.542, 2.669, -5.345], [0.001, 5.336, -5.357], [0.005, -0.001, -5.344], [1.538, 2.663, -5.34], [1.539, 0.888, -4.72], [-6.151, 8.883, -4.725], [-4.615, 11.547, -4.72], [-4.612, 6.212, -4.73], [-3.074, 8.878, -4.728], [1.536, 6.222, -4.73], [-1.539, 6.216, -4.734], [3.078, 3.553, -4.725], [-0.001, 3.557, -4.728], [1.538, 0.888, -2.831], [-6.153, 8.882, -2.831], [-4.615, 11.546, -2.831], [-4.615, 6.217, -2.831], [-3.077, 8.882, -2.831], [1.538, 6.217, -2.831], [-1.538, 6.217, -2.831], [3.077, 3.553, -2.831], [0.0, 3.553, -2.831], [0.0, 1.776, -2.204], [-7.692, 9.77, -2.204], [-6.153, 12.434, -2.204], [-1.538, 9.77, -2.204], [-4.615, 9.77, -2.204], [0.0, 7.105, -2.204], [-3.077, 7.105, -2.204], [1.538, 4.441, -2.204], [-1.538, 4.441, -2.204], [0.0, 1.776, -0.317], [-7.692, 9.77, -0.317], [-6.153, 12.434, -0.317], [-1.538, 9.77, -0.317], [-4.615, 9.77, -0.317], [0.0, 7.105, -0.317], [-3.077, 7.105, -0.317], [1.538, 4.441, -0.317], [-1.538, 4.441, -0.317], [-6.153, 10.658, 0.307], [-4.615, 7.993, 0.307], [-3.077, 10.658, 0.307], [-3.077, 5.329, 0.307], [-1.538, 7.993, 0.307], [-1.538, 2.664, 0.307], [0.0, 5.329, 0.307], [0.0, 0.0, 0.307], [1.538, 2.664, 0.307], [-6.153, 10.658, 2.2], [-4.615, 7.993, 2.2], [-3.077, 10.658, 2.2], [-3.077, 5.329, 2.2], [-1.538, 7.993, 2.2], [-1.538, 2.664, 2.2], [0.0, 5.329, 2.2], [0.0, 0.0, 2.2], [1.538, 2.664, 2.2], [0.0, 1.776, 2.831], [-7.692, 9.77, 2.831], [-6.153, 12.434, 2.831], [-1.538, 9.77, 2.831], [-4.615, 9.77, 2.831], [0.0, 7.105, 2.831], [-3.077, 7.105, 2.831], [1.538, 4.441, 2.831], [-1.538, 4.441, 2.831], [-0.002, 1.775, 4.726], [-7.692, 9.77, 4.722], [-6.154, 12.434, 4.726], [-1.537, 9.769, 4.72], [-4.614, 9.768, 4.72], [0.001, 7.102, 4.725], [-3.075, 7.102, 4.721], [1.536, 4.438, 4.73], [-1.54, 4.436, 4.726], [1.537, 0.887, 5.346], [-6.154, 8.882, 5.34], [-4.614, 11.544, 5.344], [-4.614, 6.215, 5.342], [-3.075, 8.879, 5.339], [1.538, 6.214, 5.356], [-1.538, 6.212, 5.346], [3.075, 3.552, 5.355], [-0.004, 3.549, 5.355], [-3.073, 8.875, 7.233], [-4.617, 6.217, 7.237], [-6.154, 8.884, 7.235], [-1.537, 6.21, 7.243], [1.536, 0.886, 7.244], [-4.611, 11.54, 7.241], [-0.007, 3.545, 7.258], [3.074, 3.549, 7.259], [-3.077, 3.548, 7.26], [-1.536, 7.985, 7.846], [-4.618, 7.997, 7.843], [-3.068, 10.648, 7.85], [-4.613, 13.312, 7.861], [-6.153, 10.661, 7.855], [1.532, 2.66, 7.866], [-3.081, 5.333, 7.862], [-0.001, 5.322, 7.87], [-1.543, 2.657, 7.896], [-1.533, 7.981, 9.753], [-4.621, 8.011, 9.749], [-3.052, 10.637, 9.757], [-4.598, 13.296, 9.77], [-6.151, 10.666, 9.765], [-3.086, 5.353, 9.773], [1.531, 2.656, 9.779], [-0.001, 5.324, 9.781], [-1.542, 2.658, 9.827], [-3.07, 8.854, 10.349], [-6.153, 8.9, 10.356], [-4.643, 6.24, 10.355], [1.534, 0.884, 10.371], [-1.533, 6.214, 10.372], [-4.585, 11.514, 10.362], [3.079, 3.516, 10.383], [-3.086, 3.579, 10.384], [0.002, 3.551, 10.403], [-3.329, 3.885, 12.326], [3.268, 3.202, 12.334], [-4.894, 6.559, 12.322], [-4.375, 11.151, 12.325], [-2.978, 8.55, 12.338], [-6.297, 9.174, 12.344], [1.419, 1.002, 12.384], [-1.449, 6.057, 12.384], [0.017, 3.542, 12.419], [-2.314, 10.192, 14.468], [-3.225, 6.433, 14.496], [-6.022, 11.292, 14.502], [-0.398, 1.703, 14.58], [0.399, 5.368, 14.583], [-4.625, 8.862, 14.506], [-1.884, 4.007, 14.555], [-8.312, 9.936, 14.522], [-0.933, 7.781, 14.525], [1.882, 3.063, 14.593], [-0.004, 3.539, 16.792], [3.723, 2.483, 16.748], [-2.759, 8.327, 16.712], [-3.729, 4.587, 16.748], [-6.482, 9.393, 16.712], [2.305, 4.875, 16.77], [1.409, 1.156, 16.759], [-5.07, 7.009, 16.712], [-1.419, 5.914, 16.758], [-4.17, 10.715, 16.711], [0.45, 5.4, 18.94], [-0.459, 1.676, 18.923], [-2.309, 10.19, 18.885], [-3.24, 6.463, 18.918], [-5.998, 11.261, 18.894], [1.85, 3.008, 19.025], [-8.303, 9.926, 19.001], [-0.932, 7.796, 19.0], [-1.86, 4.072, 19.028], [-4.616, 8.858, 18.98], [-1.396, 5.935, 21.106], [2.297, 4.877, 21.098], [-4.15, 10.71, 21.058], [-5.081, 6.991, 21.082], [1.381, 1.144, 21.068], [-3.705, 4.603, 21.107], [-0.01, 3.543, 21.099], [-6.452, 9.382, 21.059], [-2.771, 8.321, 21.082], [3.686, 2.472, 21.07], [-0.941, 7.82, 23.2], [-1.837, 4.044, 23.201], [-8.305, 9.926, 23.083], [-4.605, 8.848, 23.169], [1.839, 3.018, 23.168], [0.451, 5.409, 23.266], [-0.453, 1.658, 23.246], [-2.312, 10.205, 23.239], [-3.23, 6.453, 23.261], [-5.998, 11.26, 23.211]]}, "structure_relaxed_in_r2scan": {"lattice_angstrom": [[4.615, 2.664, 0.0], [-9.23, 10.658, 0.0], [-4.455, 5.054, 40.252]], "species": ["Al", "Al", "Al", "Al", "Al", "Al", "Al", "Al", "Al", "Al", "Al", "Al", "Hf", "Al", "Al", "Hf", "Hf", "Hf", "Hf", "Si", "Si", "Si", "Si", "Si", "Si", "Si", "Si", "Si", "C", "C", "C", "C", "C", "C", "C", "C", "C", "Si", "Si", "Si", "Si", "Si", "Si", "Si", "Si", "Si", "C", "C", "C", "C", "C", "C", "C", "C", "C", "Si", "Si", "Si", "Si", "Si", "Si", "Si", "Si", "Si", "C", "C", "C", "C", "C", "C", "C", "C", "C", "Si", "Si", "Si", "Si", "Si", "Si", "Si", "Si", "Si", "C", "C", "C", "C", "C", "C", "C", "C", "C", "Si", "Si", "Si", "Si", "Si", "Si", "Si", "Si", "Si", "C", "C", "C", "C", "C", "C", "C", "C", "C", "Si", "Si", "Si", "Si", "Si", "Si", "Si", "Si", "Si", "C", "C", "C", "C", "C", "C", "C", "C", "C", "Si", "Si", "Si", "Si", "Si", "Si", "Si", "Si", "Si", "C", "C", "C", "C", "C", "C", "C", "C", "C", "Si", "Si", "Si", "Si", "Si", "Si", "Si", "Si", "Si", "C", "C", "C", "C", "C", "C", "C", "C", "C", "Si", "Si", "Si", "Si", "Si", "Si", "Si", "Si", "Si", "C", "C", "C", "C", "C", "C", "C", "C", "C", "Al", "Al", "Al", "Al", "Al", "Al", "Al", "Al", "Al", "Hf", "Hf", "Hf", "Hf", "Hf", "Al", "Al", "Al", "Al", "Al", "Al", "Al", "Al", "Al", "Al", "Al", "Al", "Al", "Al", "Al", "Al", "Al", "Al", "Al", "Al", "Hf", "Hf", "Hf", "Hf", "Hf", "Al", "Al", "Al", "Al", "Al", "Al", "Al", "Al", "Al", "Al", "Hf", "Hf", "Hf", "Hf", "Hf", "Al", "Al", "Al", "Al", "Al"], "cartesian_positions_angstrom": [[-2.018, 4.389, -14.906], [-3.355, 6.708, -14.903], [-1.068, 8.043, -14.907], [0.28, 5.706, -14.91], [-8.478, 10.216, -14.844], [-6.159, 11.529, -14.844], [-2.482, 10.478, -14.826], [1.684, 3.264, -14.828], [-4.76, 9.123, -14.824], [-0.628, 1.968, -14.832], [-2.984, 8.784, -12.644], [-0.042, 3.675, -12.641], [-1.529, 6.22, -12.557], [3.208, 3.381, -12.54], [-6.25, 9.087, -12.542], [-4.548, 11.4, -12.49], [1.448, 1.028, -12.495], [1.646, 6.019, -12.461], [-4.733, 6.419, -12.465], [0.031, 7.125, -10.451], [-3.076, 7.155, -10.4], [-1.497, 4.418, -10.4], [-0.044, 1.803, -10.398], [-7.677, 9.758, -10.372], [-4.615, 9.72, -10.399], [3.073, 1.796, -10.371], [-1.592, 9.817, -10.397], [1.552, 4.373, -10.397], [-1.522, 6.228, -9.831], [-4.622, 6.241, -9.81], [1.554, 6.201, -9.81], [1.526, 0.892, -9.792], [-4.619, 11.536, -9.791], [-3.078, 8.892, -9.701], [0.007, 3.548, -9.701], [-6.16, 8.892, -9.693], [3.081, 3.544, -9.693], [-1.53, 6.223, -7.905], [-4.62, 6.226, -7.9], [1.543, 6.21, -7.9], [1.536, 0.892, -7.875], [-4.614, 11.544, -7.875], [-3.079, 8.884, -7.842], [-0.0, 3.551, -7.842], [3.078, 3.549, -7.833], [-6.156, 8.886, -7.833], [-3.073, 5.332, -7.292], [-1.531, 7.991, -7.262], [0.001, 5.338, -7.262], [-9.22, 10.653, -7.246], [-6.154, 10.67, -7.246], [-1.545, 2.666, -7.238], [-4.617, 7.988, -7.238], [-3.084, 10.661, -7.232], [1.536, 2.658, -7.232], [-6.153, 10.664, -5.347], [-4.614, 7.988, -5.347], [-3.08, 10.659, -5.342], [-3.076, 5.33, -5.37], [-1.533, 7.991, -5.358], [-1.543, 2.668, -5.347], [-0.0, 5.336, -5.358], [0.005, -0.002, -5.347], [1.537, 2.661, -5.342], [1.539, 0.888, -4.718], [-6.152, 8.884, -4.724], [-4.616, 11.548, -4.718], [-4.612, 6.213, -4.728], [-3.074, 8.879, -4.726], [1.536, 6.222, -4.728], [-1.54, 6.217, -4.732], [3.078, 3.553, -4.724], [-0.001, 3.557, -4.726], [1.538, 0.888, -2.831], [-6.153, 8.882, -2.831], [-4.615, 11.546, -2.831], [-4.615, 6.217, -2.831], [-3.077, 8.882, -2.831], [1.538, 6.217, -2.831], [-1.538, 6.217, -2.831], [3.077, 3.553, -2.831], [0.0, 3.553, -2.831], [0.0, 1.776, -2.204], [-7.692, 9.77, -2.204], [-6.153, 12.434, -2.204], [-1.538, 9.77, -2.204], [-4.615, 9.77, -2.204], [0.0, 7.105, -2.204], [-3.077, 7.105, -2.204], [1.538, 4.441, -2.204], [-1.538, 4.441, -2.204], [0.0, 1.776, -0.317], [-7.692, 9.77, -0.317], [-6.153, 12.434, -0.317], [-1.538, 9.77, -0.317], [-4.615, 9.77, -0.317], [0.0, 7.105, -0.317], [-3.077, 7.105, -0.317], [1.538, 4.441, -0.317], [-1.538, 4.441, -0.317], [-6.153, 10.658, 0.307], [-4.615, 7.993, 0.307], [-3.077, 10.658, 0.307], [-3.077, 5.329, 0.307], [-1.538, 7.993, 0.307], [-1.538, 2.664, 0.307], [0.0, 5.329, 0.307], [0.0, 0.0, 0.307], [1.538, 2.664, 0.307], [-6.153, 10.658, 2.2], [-4.615, 7.993, 2.2], [-3.077, 10.658, 2.2], [-3.077, 5.329, 2.2], [-1.538, 7.993, 2.2], [-1.538, 2.664, 2.2], [0.0, 5.329, 2.2], [0.0, 0.0, 2.2], [1.538, 2.664, 2.2], [0.0, 1.776, 2.831], [-7.692, 9.77, 2.831], [-6.153, 12.434, 2.831], [-1.538, 9.77, 2.831], [-4.615, 9.77, 2.831], [0.0, 7.105, 2.831], [-3.077, 7.105, 2.831], [1.538, 4.441, 2.831], [-1.538, 4.441, 2.831], [-0.001, 1.775, 4.729], [-7.692, 9.77, 4.725], [-6.153, 12.434, 4.729], [-1.537, 9.77, 4.725], [-4.614, 9.769, 4.725], [0.001, 7.103, 4.729], [-3.075, 7.103, 4.726], [1.537, 4.439, 4.732], [-1.538, 4.439, 4.728], [1.538, 0.887, 5.345], [-6.154, 8.883, 5.342], [-4.613, 11.544, 5.344], [-4.614, 6.216, 5.342], [-3.075, 8.88, 5.34], [1.54, 6.216, 5.352], [-1.538, 6.214, 5.345], [3.077, 3.553, 5.351], [-0.003, 3.55, 5.35], [-3.073, 8.876, 7.235], [-4.616, 6.218, 7.238], [-6.152, 8.883, 7.237], [-1.537, 6.214, 7.242], [1.538, 0.888, 7.242], [-4.61, 11.541, 7.24], [-0.002, 3.548, 7.25], [3.076, 3.55, 7.252], [-3.076, 3.552, 7.254], [-1.536, 7.987, 7.85], [-4.617, 7.996, 7.849], [-3.068, 10.649, 7.852], [-4.612, 13.314, 7.86], [-6.152, 10.663, 7.854], [1.535, 2.662, 7.861], [-3.08, 5.335, 7.862], [0.002, 5.324, 7.862], [-1.54, 2.661, 7.883], [-1.535, 7.982, 9.753], [-4.62, 8.008, 9.749], [-3.056, 10.641, 9.756], [-4.598, 13.302, 9.763], [-6.15, 10.667, 9.76], [-3.082, 5.35, 9.768], [1.532, 2.655, 9.764], [0.002, 5.325, 9.768], [-1.535, 2.662, 9.804], [-3.073, 8.854, 10.36], [-6.152, 8.903, 10.361], [-4.643, 6.235, 10.365], [1.534, 0.886, 10.371], [-1.527, 6.212, 10.37], [-4.585, 11.522, 10.368], [3.077, 3.521, 10.368], [-3.077, 3.577, 10.374], [0.008, 3.553, 10.391], [-3.329, 3.812, 12.307], [3.293, 3.294, 12.302], [-4.846, 6.588, 12.317], [-4.423, 11.139, 12.318], [-2.93, 8.578, 12.335], [-6.331, 9.146, 12.338], [1.471, 1.054, 12.359], [-1.486, 6.033, 12.36], [0.015, 3.55, 12.377], [-2.322, 10.194, 14.477], [-3.216, 6.438, 14.5], [-6.037, 11.277, 14.504], [-0.379, 1.721, 14.554], [0.37, 5.355, 14.56], [-4.627, 8.859, 14.464], [-1.909, 4.008, 14.572], [-8.328, 9.933, 14.484], [-0.928, 7.79, 14.49], [1.902, 3.065, 14.575], [-0.007, 3.537, 16.793], [3.718, 2.486, 16.748], [-2.763, 8.339, 16.729], [-3.732, 4.582, 16.754], [-6.487, 9.381, 16.725], [2.302, 4.869, 16.766], [1.409, 1.15, 16.763], [-5.069, 7.002, 16.721], [-1.424, 5.92, 16.767], [-4.181, 10.718, 16.719], [0.445, 5.401, 18.918], [-0.461, 1.67, 18.908], [-2.315, 10.193, 18.882], [-3.241, 6.463, 18.904], [-6.002, 11.26, 18.89], [1.843, 3.009, 19.016], [-8.31, 9.928, 19.004], [-0.934, 7.795, 19.011], [-1.86, 4.065, 19.018], [-4.62, 8.857, 18.998], [-1.393, 5.93, 21.092], [2.299, 4.871, 21.093], [-4.154, 10.719, 21.06], [-5.082, 6.994, 21.082], [1.382, 1.146, 21.07], [-3.701, 4.599, 21.091], [-0.008, 3.541, 21.093], [-6.457, 9.394, 21.059], [-2.775, 8.324, 21.079], [3.684, 2.475, 21.067], [-0.939, 7.815, 23.167], [-1.843, 4.052, 23.177], [-8.305, 9.932, 23.078], [-4.609, 8.852, 23.159], [1.841, 3.015, 23.169], [0.446, 5.414, 23.264], [-0.456, 1.66, 23.248], [-2.317, 10.21, 23.244], [-3.228, 6.449, 23.264], [-5.997, 11.264, 23.253]]}}, {"contact_face": "(101)", "contact_strains_percent": [4.7, 1.2], "area_angstrom2": 73.8, "formula": "C81Al38Hf12Si81", "electron_barrier_eV": 2.21, "hole_barrier_eV": 0.7, "interface_energy_J_per_m2": 2.01, "rough_electron_barrier_at_the_opposite_face_eV": 0.91, "k_mesh": [4, 4, 1], "largest_force_eV_per_angstrom": 0.112, "relaxation_settled": true, "thickest_mixed_layer_angstrom": 0.0, "contact_atoms": 50, "contact_atoms_over_3.6_angstrom_from_the_semiconductors": 33, "structure_from_the_learned_potential": {"lattice_angstrom": [[-7.692, -2.664, 0.0], [4.615, -7.993, 0.0], [-1.193, -2.7, 35.015]], "species": ["Al", "Al", "Al", "Al", "Al", "Al", "Hf", "Hf", "Al", "Al", "Hf", "Hf", "Al", "Al", "Si", "Si", "Si", "Si", "Si", "Si", "Si", "Si", "Si", "C", "C", "C", "C", "C", "C", "C", "C", "C", "Si", "Si", "Si", "Si", "Si", "Si", "Si", "Si", "Si", "C", "C", "C", "C", "C", "C", "C", "C", "C", "Si", "Si", "Si", "Si", "Si", "Si", "Si", "Si", "Si", "C", "C", "C", "C", "C", "C", "C", "C", "C", "Si", "Si", "Si", "Si", "Si", "Si", "Si", "Si", "Si", "C", "C", "C", "C", "C", "C", "C", "C", "C", "Si", "Si", "Si", "Si", "Si", "Si", "Si", "Si", "Si", "C", "C", "C", "C", "C", "C", "C", "C", "C", "Si", "Si", "Si", "Si", "Si", "Si", "Si", "Si", "Si", "C", "C", "C", "C", "C", "C", "C", "C", "C", "Si", "Si", "Si", "Si", "Si", "Si", "Si", "Si", "Si", "C", "C", "C", "C", "C", "C", "C", "C", "C", "Si", "Si", "Si", "Si", "Si", "Si", "Si", "Si", "Si", "C", "C", "C", "C", "C", "C", "C", "C", "C", "Si", "Si", "Si", "Si", "Si", "Si", "Si", "Si", "Si", "C", "C", "C", "C", "C", "C", "C", "C", "C", "Al", "Al", "Al", "Al", "Al", "Al", "Al", "Al", "Al", "Al", "Hf", "Hf", "Al", "Al", "Hf", "Hf", "Al", "Al", "Al", "Al", "Al", "Al", "Al", "Al", "Al", "Al", "Hf", "Hf", "Al", "Al", "Hf", "Hf", "Al", "Al", "Al", "Al"], "cartesian_positions_angstrom": [[-4.047, -6.121, -14.753], [-0.214, -4.819, -14.658], [-1.514, -7.554, -14.471], [2.284, -5.992, -14.318], [-2.813, -10.377, -14.069], [1.097, -9.049, -13.925], [-0.899, -2.313, -13.159], [-4.812, -3.877, -13.14], [-2.168, -4.972, -12.812], [1.527, -3.846, -12.731], [-3.405, -7.522, -12.498], [0.117, -6.785, -12.447], [2.866, -7.573, -12.364], [-1.162, -9.352, -12.384], [-3.089, -3.547, -10.502], [-6.102, -3.54, -10.488], [-0.011, -3.544, -10.473], [-4.675, -6.2, -10.427], [-1.579, -6.176, -10.393], [-1.503, -0.967, -10.35], [1.588, -6.197, -10.336], [-3.081, -8.955, -10.333], [0.043, -8.831, -10.316], [-3.11, -7.118, -9.828], [-4.601, -4.435, -9.795], [-1.557, -4.407, -9.784], [0.06, -1.781, -9.773], [-0.009, -7.052, -9.766], [-3.072, -1.794, -9.769], [-1.51, -9.777, -9.747], [1.522, -4.421, -9.738], [3.083, -7.16, -9.701], [-4.608, -4.436, -7.889], [-3.095, -7.11, -7.893], [-1.542, -4.425, -7.886], [0.025, -1.777, -7.874], [-3.074, -1.784, -7.865], [1.531, -4.428, -7.858], [-0.007, -7.082, -7.862], [-1.53, -9.776, -7.855], [3.077, -7.124, -7.827], [-3.076, -5.332, -7.276], [-1.547, -7.986, -7.269], [3.071, -5.331, -7.255], [-1.527, -2.655, -7.257], [-4.608, -2.671, -7.248], [1.521, -7.997, -7.247], [-6.138, -5.322, -7.246], [-0.009, -5.315, -7.248], [-7.681, -2.671, -7.237], [-4.61, -2.667, -5.349], [-3.075, -5.329, -5.362], [-1.534, -2.662, -5.354], [0.005, -0.004, -5.342], [-1.541, -7.99, -5.356], [-0.003, -5.324, -5.349], [-6.147, -5.326, -5.349], [1.533, -7.995, -5.346], [-4.614, -7.992, -5.35], [-1.535, -9.767, -4.724], [-4.61, -4.442, -4.722], [-3.074, -1.777, -4.722], [3.076, -7.106, -4.724], [-3.077, -7.104, -4.726], [-1.541, -4.439, -4.725], [0.003, -1.779, -4.719], [-0.003, -7.103, -4.724], [1.539, -4.44, -4.723], [-1.538, -9.77, -2.831], [-4.615, -4.441, -2.831], [-3.077, -1.776, -2.831], [3.077, -7.105, -2.831], [-3.077, -7.105, -2.831], [-1.538, -4.441, -2.831], [0.0, -1.776, -2.831], [0.0, -7.105, -2.831], [1.538, -4.441, -2.831], [-3.077, -8.882, -2.204], [-6.153, -3.553, -2.204], [0.0, -8.882, -2.204], [1.538, -6.217, -2.204], [-4.615, -6.217, -2.204], [-3.077, -3.553, -2.204], [-1.538, -0.888, -2.204], [-1.538, -6.217, -2.204], [0.0, -3.553, -2.204], [-3.077, -8.882, -0.317], [-6.153, -3.553, -0.317], [0.0, -8.882, -0.317], [1.538, -6.217, -0.317], [-4.615, -6.217, -0.317], [-3.077, -3.553, -0.317], [-1.538, -0.888, -0.317], [-1.538, -6.217, -0.317], [0.0, -3.553, -0.317], [-4.615, -2.664, 0.307], [-3.077, -5.329, 0.307], [-1.538, -2.664, 0.307], [0.0, 0.0, 0.307], [-1.538, -7.993, 0.307], [0.0, -5.329, 0.307], [-6.153, -5.329, 0.307], [1.538, -7.993, 0.307], [-4.615, -7.993, 0.307], [-4.615, -2.664, 2.2], [-3.077, -5.329, 2.2], [-1.538, -2.664, 2.2], [0.0, 0.0, 2.2], [-1.538, -7.993, 2.2], [0.0, -5.329, 2.2], [-6.153, -5.329, 2.2], [1.538, -7.993, 2.2], [-4.615, -7.993, 2.2], [-3.077, -8.882, 2.831], [-6.153, -3.553, 2.831], [0.0, -8.882, 2.831], [1.538, -6.217, 2.831], [-4.615, -6.217, 2.831], [-3.077, -3.553, 2.831], [-1.538, -0.888, 2.831], [-1.538, -6.217, 2.831], [0.0, -3.553, 2.831], [-3.077, -8.886, 4.726], [-6.157, -3.552, 4.726], [0.001, -8.886, 4.727], [1.54, -6.22, 4.725], [-4.614, -6.217, 4.722], [-3.077, -3.553, 4.722], [-1.541, -0.892, 4.725], [-1.537, -6.219, 4.725], [0.0, -3.553, 4.724], [-1.538, -9.771, 5.356], [-4.616, -4.437, 5.341], [-3.077, -1.782, 5.354], [3.077, -7.113, 5.35], [-3.076, -7.11, 5.342], [-1.54, -4.439, 5.343], [-0.005, -1.776, 5.351], [0.002, -7.111, 5.348], [1.54, -4.442, 5.338], [-4.619, -4.432, 7.236], [1.538, -4.443, 7.232], [-3.081, -7.116, 7.238], [-1.545, -4.439, 7.24], [0.003, -7.114, 7.247], [-0.006, -1.773, 7.253], [3.082, -7.123, 7.253], [-3.073, -1.786, 7.259], [-1.533, -9.769, 7.261], [-0.007, -5.331, 7.825], [-6.155, -5.322, 7.831], [-3.089, -5.336, 7.835], [3.071, -5.348, 7.844], [-1.54, -7.99, 7.87], [1.542, -8.01, 7.874], [-1.537, -2.668, 7.89], [-4.611, -2.661, 7.885], [-7.678, -2.665, 7.889], [-0.011, -5.32, 9.72], [-3.117, -5.346, 9.73], [-6.157, -5.312, 9.729], [3.056, -5.361, 9.752], [-1.542, -7.968, 9.787], [1.55, -8.025, 9.795], [-7.664, -2.661, 9.819], [-4.605, -2.655, 9.815], [-1.533, -2.679, 9.825], [1.522, -4.43, 10.269], [-1.565, -4.484, 10.344], [0.028, -7.082, 10.338], [-3.12, -7.122, 10.349], [-4.628, -4.437, 10.362], [3.087, -7.142, 10.392], [0.017, -1.778, 10.404], [-1.513, -9.73, 10.435], [-3.065, -1.798, 10.47], [1.611, -4.105, 12.181], [-1.962, -4.847, 12.257], [0.302, -6.715, 12.263], [-3.428, -7.208, 12.334], [3.048, -7.45, 12.39], [-4.667, -4.422, 12.414], [0.193, -1.788, 12.436], [-1.194, -9.311, 12.401], [-2.979, -2.146, 12.531], [-0.261, -4.052, 14.046], [2.187, -5.644, 14.29], [-1.526, -6.844, 14.282], [0.918, -8.209, 14.413], [-2.935, -9.433, 14.448], [-5.031, -2.72, 14.796], [-1.195, -1.387, 14.863], [1.598, -2.854, 15.436], [-2.548, -4.298, 15.446], [-3.694, -7.005, 15.977], [0.166, -5.763, 16.143], [-1.119, -8.454, 16.462], [2.716, -7.118, 16.479], [-7.014, -3.136, 16.811], [-3.181, -1.847, 16.826], [-4.473, -4.509, 17.392], [-0.6, -3.217, 17.294], [2.006, -4.657, 17.941], [-1.913, -6.019, 17.946], [-3.177, -8.629, 18.362], [0.638, -7.298, 18.402], [-5.254, -1.954, 18.743], [-1.441, -0.634, 18.722], [1.162, -2.118, 19.234], [-2.704, -3.437, 19.225], [-3.954, -6.14, 19.9], [-0.1, -4.902, 19.862]]}, "structure_relaxed_in_r2scan": {"lattice_angstrom": [[-7.692, -2.664, 0.0], [4.615, -7.993, 0.0], [-1.065, -2.585, 35.083]], "species": ["Al", "Al", "Al", "Al", "Al", "Al", "Hf", "Hf", "Al", "Al", "Hf", "Hf", "Al", "Al", "Si", "Si", "Si", "Si", "Si", "Si", "Si", "Si", "Si", "C", "C", "C", "C", "C", "C", "C", "C", "C", "Si", "Si", "Si", "Si", "Si", "Si", "Si", "Si", "Si", "C", "C", "C", "C", "C", "C", "C", "C", "C", "Si", "Si", "Si", "Si", "Si", "Si", "Si", "Si", "Si", "C", "C", "C", "C", "C", "C", "C", "C", "C", "Si", "Si", "Si", "Si", "Si", "Si", "Si", "Si", "Si", "C", "C", "C", "C", "C", "C", "C", "C", "C", "Si", "Si", "Si", "Si", "Si", "Si", "Si", "Si", "Si", "C", "C", "C", "C", "C", "C", "C", "C", "C", "Si", "Si", "Si", "Si", "Si", "Si", "Si", "Si", "Si", "C", "C", "C", "C", "C", "C", "C", "C", "C", "Si", "Si", "Si", "Si", "Si", "Si", "Si", "Si", "Si", "C", "C", "C", "C", "C", "C", "C", "C", "C", "Si", "Si", "Si", "Si", "Si", "Si", "Si", "Si", "Si", "C", "C", "C", "C", "C", "C", "C", "C", "C", "Si", "Si", "Si", "Si", "Si", "Si", "Si", "Si", "Si", "C", "C", "C", "C", "C", "C", "C", "C", "C", "Al", "Al", "Al", "Al", "Al", "Al", "Al", "Al", "Al", "Al", "Hf", "Hf", "Al", "Al", "Hf", "Hf", "Al", "Al", "Al", "Al", "Al", "Al", "Al", "Al", "Al", "Al", "Hf", "Hf", "Al", "Al", "Hf", "Hf", "Al", "Al", "Al", "Al"], "cartesian_positions_angstrom": [[-4.134, -6.259, -14.805], [-0.293, -4.98, -14.76], [-1.608, -7.64, -14.49], [2.226, -6.183, -14.447], [-2.86, -10.49, -14.112], [0.977, -9.166, -14.037], [-1.001, -2.544, -13.266], [-4.878, -4.016, -13.125], [-2.254, -5.206, -12.877], [1.428, -3.962, -12.781], [-3.579, -7.743, -12.556], [0.137, -6.819, -12.485], [2.742, -7.896, -12.529], [-1.192, -9.405, -12.422], [-3.07, -3.541, -10.501], [-6.088, -3.541, -10.476], [-0.013, -3.512, -10.484], [-4.667, -6.182, -10.425], [-1.569, -6.156, -10.405], [-1.502, -0.928, -10.356], [1.642, -6.17, -10.381], [-3.045, -8.966, -10.322], [0.05, -8.836, -10.35], [-3.096, -7.11, -9.844], [-4.581, -4.432, -9.773], [-1.544, -4.403, -9.777], [0.062, -1.756, -9.762], [0.016, -7.04, -9.817], [-3.064, -1.783, -9.772], [-1.486, -9.776, -9.716], [1.526, -4.404, -9.743], [3.102, -7.133, -9.673], [-4.602, -4.434, -7.877], [-3.09, -7.101, -7.894], [-1.537, -4.419, -7.886], [0.03, -1.762, -7.874], [-3.071, -1.778, -7.875], [1.533, -4.415, -7.864], [0.004, -7.071, -7.888], [-1.521, -9.773, -7.842], [3.084, -7.111, -7.819], [-3.068, -5.328, -7.265], [-1.536, -7.975, -7.279], [3.074, -5.318, -7.251], [-1.523, -2.648, -7.257], [-4.599, -2.665, -7.238], [1.525, -7.989, -7.253], [-6.137, -5.314, -7.238], [-0.002, -5.31, -7.255], [-7.677, -2.66, -7.223], [-4.607, -2.664, -5.345], [-3.072, -5.327, -5.357], [-1.532, -2.658, -5.355], [0.007, 0.001, -5.338], [-1.538, -7.982, -5.36], [-0.0, -5.321, -5.354], [-6.147, -5.321, -5.346], [1.532, -7.99, -5.351], [-4.614, -7.985, -5.35], [-1.532, -9.761, -4.726], [-4.608, -4.439, -4.722], [-3.072, -1.772, -4.724], [3.076, -7.101, -4.727], [-3.074, -7.102, -4.727], [-1.537, -4.435, -4.728], [0.004, -1.774, -4.719], [-0.002, -7.098, -4.727], [1.539, -4.436, -4.724], [-1.538, -9.77, -2.831], [-4.615, -4.441, -2.831], [-3.077, -1.776, -2.831], [3.077, -7.105, -2.831], [-3.077, -7.105, -2.831], [-1.538, -4.441, -2.831], [0.0, -1.776, -2.831], [0.0, -7.105, -2.831], [1.538, -4.441, -2.831], [-3.077, -8.882, -2.204], [-6.153, -3.553, -2.204], [0.0, -8.882, -2.204], [1.538, -6.217, -2.204], [-4.615, -6.217, -2.204], [-3.077, -3.553, -2.204], [-1.538, -0.888, -2.204], [-1.538, -6.217, -2.204], [0.0, -3.553, -2.204], [-3.077, -8.882, -0.317], [-6.153, -3.553, -0.317], [0.0, -8.882, -0.317], [1.538, -6.217, -0.317], [-4.615, -6.217, -0.317], [-3.077, -3.553, -0.317], [-1.538, -0.888, -0.317], [-1.538, -6.217, -0.317], [0.0, -3.553, -0.317], [-4.615, -2.664, 0.307], [-3.077, -5.329, 0.307], [-1.538, -2.664, 0.307], [0.0, 0.0, 0.307], [-1.538, -7.993, 0.307], [0.0, -5.329, 0.307], [-6.153, -5.329, 0.307], [1.538, -7.993, 0.307], [-4.615, -7.993, 0.307], [-4.615, -2.664, 2.2], [-3.077, -5.329, 2.2], [-1.538, -2.664, 2.2], [0.0, 0.0, 2.2], [-1.538, -7.993, 2.2], [0.0, -5.329, 2.2], [-6.153, -5.329, 2.2], [1.538, -7.993, 2.2], [-4.615, -7.993, 2.2], [-3.077, -8.882, 2.831], [-6.153, -3.553, 2.831], [0.0, -8.882, 2.831], [1.538, -6.217, 2.831], [-4.615, -6.217, 2.831], [-3.077, -3.553, 2.831], [-1.538, -0.888, 2.831], [-1.538, -6.217, 2.831], [0.0, -3.553, 2.831], [-3.08, -8.884, 4.727], [-6.158, -3.551, 4.726], [-0.003, -8.883, 4.726], [1.537, -6.22, 4.725], [-4.617, -6.216, 4.724], [-3.081, -3.551, 4.721], [-1.544, -0.891, 4.724], [-1.54, -6.218, 4.725], [-0.004, -3.552, 4.724], [-1.541, -9.769, 5.354], [-4.618, -4.436, 5.341], [-3.081, -1.779, 5.35], [3.074, -7.112, 5.347], [-3.079, -7.107, 5.344], [-1.546, -4.439, 5.341], [-0.008, -1.775, 5.348], [-0.001, -7.109, 5.347], [1.535, -4.442, 5.339], [-4.624, -4.432, 7.234], [1.53, -4.443, 7.23], [-3.086, -7.113, 7.239], [-1.555, -4.439, 7.234], [-0.005, -7.11, 7.242], [-0.01, -1.77, 7.245], [3.075, -7.118, 7.244], [-3.083, -1.78, 7.25], [-1.541, -9.766, 7.254], [-0.018, -5.326, 7.831], [-6.159, -5.322, 7.829], [-3.096, -5.333, 7.847], [3.065, -5.346, 7.842], [-1.543, -7.988, 7.871], [1.534, -8.004, 7.871], [-1.548, -2.666, 7.874], [-4.62, -2.661, 7.883], [-7.686, -2.661, 7.88], [-0.024, -5.314, 9.72], [-3.12, -5.341, 9.743], [-6.168, -5.316, 9.716], [3.053, -5.357, 9.739], [-1.551, -7.971, 9.782], [1.538, -8.012, 9.782], [-7.684, -2.66, 9.797], [-4.623, -2.656, 9.803], [-1.557, -2.672, 9.79], [1.515, -4.431, 10.262], [-1.576, -4.463, 10.366], [0.015, -7.081, 10.352], [-3.124, -7.12, 10.351], [-4.64, -4.442, 10.38], [3.076, -7.138, 10.391], [-0.004, -1.781, 10.362], [-1.535, -9.734, 10.431], [-3.088, -1.786, 10.45], [1.645, -4.124, 12.164], [-1.966, -4.772, 12.299], [0.264, -6.638, 12.254], [-3.361, -7.275, 12.317], [3.041, -7.43, 12.361], [-4.754, -4.359, 12.416], [0.064, -1.89, 12.342], [-1.174, -9.381, 12.377], [-2.995, -2.07, 12.48], [-0.179, -4.074, 14.07], [2.254, -5.6, 14.277], [-1.532, -6.805, 14.288], [0.932, -8.151, 14.411], [-2.889, -9.435, 14.458], [-4.948, -2.702, 14.774], [-1.194, -1.402, 14.772], [1.739, -2.836, 15.329], [-2.466, -4.327, 15.483], [-3.646, -7.003, 16.006], [0.223, -5.791, 16.138], [-1.075, -8.448, 16.442], [2.766, -7.125, 16.447], [-6.983, -3.153, 16.747], [-3.125, -1.826, 16.805], [-4.432, -4.528, 17.401], [-0.527, -3.217, 17.277], [2.034, -4.662, 17.938], [-1.854, -6.008, 17.97], [-3.148, -8.638, 18.336], [0.699, -7.314, 18.374], [-5.225, -1.963, 18.728], [-1.378, -0.636, 18.716], [1.197, -2.11, 19.194], [-2.642, -3.4, 19.217], [-3.926, -6.205, 19.896], [-0.028, -4.898, 19.896]]}}], "notes_on_the_results": {"notes": ["the search could add or remove atoms at the chemical potentials given, as if from a reservoir, and the interface energy includes what that gained; had the two crystals been their only source, with pure elements left over, the same cells would give 1.89 J/m², or less if those elements reacted in turn"]}, "run_times": ["structure search with the learned potential PET-MAD, 2 runs (212 to 240 atoms): 1,284 to 1,504 s each on 16 vCPUs (AMD EPYC).", "r²SCAN relaxation in our DFT code, 2 runs (212 to 240 atoms): 275 to 325 s each on 16 vCPUs (AMD EPYC, Intel Xeon).", "r²SCAN single point in our DFT code (240 atoms): 1,067 s on 16 vCPUs (AMD EPYC).", "r²SCAN single point in our DFT code (212 atoms): 160 s on 16 vCPUs (AMD EPYC)."]}